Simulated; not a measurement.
{"formula": "Bi3Al5O12", "space_group": "Ia-3d", "property": "Bader charges", "method": {"name": "r²SCAN, with Bader's analysis of the density", "program": "our DFT code", "known_error": "In our tests on over 100 crystals, our DFT code's and VASP's mean charges of an element differed by 0.01 e in the median, and by about 0.3 e at most, in perchlorates, where our DFT code's match a calculation with all the electrons."}, "notes": ["A Bader charge is not an oxidation state: in a salt it's usually smaller, and in an alloy it also counts how the atoms share the space.", "Our own script averages the atoms' charges, and gives any maximum of the density on a bond between two like atoms of a non-metal or metalloid to those atoms.", "The values leave out spin–orbit coupling.", "The remaining notes are on the crystal's structure and ground state.", "With spin–orbit coupling a gap in r²SCAN is usually too narrow, so it needn't be nearer the real one than the gap without."], "caution": "The crystal's structure or ground state is in some doubt; see the notes after the results.", "values": {"mean_charges_e": {"Bi": 1.99, "Al": 2.57, "O": -1.57}, "mean_basin_volumes_Å3": {"Bi": 16.2, "Al": 3.5, "O": 13.7}}, "structure": {"cell": {"a": 12.269}, "sites": [["Bi", "24c", 0.125, 0, 0.25], ["Al", "16a", 0, 0, 0], ["Al", "24d", 0.375, 0, 0.25], ["O", "96h", 0.0343, 0.0464, 0.6468]], "relaxed_in": "r²SCAN", "starting_structure": "a calculated one from the Alexandria database"}, "ground_state": {"method": "r²SCAN", "program": "our DFT code", "energy_above_hull_meV_per_atom": 59, "magnetic_order": "none"}, "notes_on_the_results": {"notes": ["The remaining notes are on the crystal's structure and ground state.", "The ground state's band edges weren't searched for again with spin–orbit coupling, so its gap with that may be too wide.", "Without spin–orbit coupling, a wide gap in r²SCAN of an oxide of Bi is typically within about 10% of the measured edge of absorption."]}, "run_times": {"this_property": ["Our DFT code, r²SCAN single point with Bader charges (80 atoms, 4×4×4 k-mesh): 19 s on 16 vCPUs (AMD EPYC)."]}}